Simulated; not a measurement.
{"material": "Zr2NiP", "space_group": "P2_1/m (11)", "method": "Plane-wave PAW DFT in our DFT code, on a perfect, fully ordered crystal, which may really be disordered, or stable only at another pressure or temperature. The main method, r²SCAN, relaxed it at 0 K within its space group, and searched its primitive cell for a lower electronic or magnetic state. Its Fermi surface is in r²SCAN, PBEsol, LAK (the meta-GGA of Lebeda, Aschebrock and Kümmel), HSE06 and r²SCAN with spin–orbit coupling, all from that structure and any moments, with no further search. Spin–orbit coupling is left out unless it's named. The interpolated bands were cut into sheets at a row of energies, for a thermal mean at 295 K, and Chambers's formula was summed over the electrons' semiclassical orbits on them, without magnetic breakdown. Except in any section on phonons, the scattering isn't calculated. Every state is assumed to have either the same mean free path λ or the same relaxation time, whose size then cancels from the weak-field Hall coefficient.", "definitions": "The Hall tensor R is that of E = (R B) × J, and is negative for electrons. Its mean is a third of its trace. The Hall density is 1/|eR|, from that mean, and counts the carriers only for a single round pocket. ρλ is the resistivity times an equal path, and its mean is that of the mean conductivity. The Hall mobility is the size of the mean R over the mean resistivity, so in an anisotropic metal it mixes directions. It's left out where the anisotropy is extreme, or puts it above the mobility for every choice of axes. The ballistic conductance is per area of the named plane. x lies along a, y in the plane of a and b, and z at right angles to both.", "tests": "Our tests, as shares of a Hall tensor's largest component (or of 0.5e-10 m³/C, if that is more), for assumed scattering: in the main method, finer meshes and sheets moved about 4,000 metals' tensors at 0 K by a median 0.3%, about one in 100 by over 10%, and the worst by 56%. Our own sum over the triangles stands in for the orbits where the usual sheets failed, where ρλ differs over tenfold between directions, or where the tensors at 0 and 295 K lie very far apart. In PBEsol, VASP with BoltzTraP2 repeated 131 cells of up to 8 atoms within a median 2.5% for equal paths and 5% for equal times, though a tenth were over about 20% off, and the worst 73%. The finer settings moved the mean transverse magnetoresistance at 100 T nm by a median 0.3% of itself and up to 20%, where it's over 0.001%. HSE06's k-mesh is twice as coarse as the others', and neither it nor the phonons' meshes were tested.", "lab_check": "Our Hall coefficients missed their lab check, which was fixed beforehand for equal paths. In 15 nonmagnetic compounds at room temperature, two of them silicides and none an aluminide, the main method's differed from the measured ones by a median 59%, with one sign wrong, and 5 of 14 elements' signs were wrong too. For equal times the compounds' differed by 57%, with no sign wrong. With the phonons' own scattering they differed by 39%, with no sign wrong, in the 14 that gave a value. Most of the measurements are of films or were read off figures, and three doubtful ones were left out. Other studies of three of our worst misses, which we looked for only afterwards, differ from those used by up to tenfold and lie nearer to ours, so these figures may overstate our errors up to twofold.", "doubts": ["Some of these results are doubtful; see the notes after them."], "with_the_phonons'_scattering": {"method": "The linearised Boltzmann equation was solved at 295 K, at each functional's own 0 K lattice and without spin–orbit coupling, with harmonic phonons and their couplings from density-functional perturbation theory. It leaves out thermal expansion, anharmonicity, defects and all other scattering. The mean free path is ρλ over the resistivity, averaged over three axes.", "by_method": {"r²SCAN": {"Hall_coefficient_1e-10_m3_C": {"xx": -0.453, "xz": -0.576, "yy": 7.2, "zx": -0.352, "zz": -0.629, "mean": 2.04}, "resistivity_uohm_cm": {"xx": 61.5, "xz": -14.3, "yy": 23.9, "zx": -14.3, "zz": 96.8, "mean": 43.2}, "mean_free_path_nm": 3.98, "Hall_mobility_cm2_V_s": 4.7, "cell_lengths_A": [5.246, 3.63, 7.472]}}, "the_resistivity's_lab_check": "This method missed its lab check. At room temperature the main method differed from the measured phonon-limited resistivities of 10 compounds by a factor of 1.6 on average (7 too low). Studies of one compound can differ by 70%. It differed from 16 less certain values, most of which include defects' resistance, by a factor of 1.9 on average (15 too low)."}, "Hall_coefficient_at_295_K_for_assumed_scattering_1e-10_m3_C": {"r²SCAN": {"equal_mean_free_paths": {"xx": -3.02, "xz": -0.597, "yy": 4.36, "zx": -0.613, "zz": -0.814, "mean": 0.174}, "equal_relaxation_times": {"xx": -1.17, "xz": -0.116, "yy": 6.48, "zx": -0.167, "zz": -0.548, "mean": 1.59}}, "PBEsol": {"equal_mean_free_paths": {"xx": -3.18, "xz": -1.06, "yy": 3.07, "zx": -0.856, "zz": -0.804, "mean": -0.305}, "equal_relaxation_times": {"xx": -1.68, "xz": -0.258, "yy": 5.54, "zx": -0.289, "zz": -0.476, "mean": 1.13}}, "LAK": {"equal_mean_free_paths": {"xx": -2.7, "xz": -0.026, "yy": 5.75, "zx": -0.37, "zz": -0.28, "mean": 0.923}, "equal_relaxation_times": {"xx": -0.888, "xz": 0.088, "yy": 6.02, "zx": -0.073, "zz": -0.231, "mean": 1.63}}, "HSE06": {"equal_mean_free_paths": {"xx": -3.04, "xz": 0.445, "yy": 4.44, "zx": -0.239, "zz": 0.046, "mean": 0.479}, "equal_relaxation_times": {"xx": -1.78, "xz": 0.12, "yy": 2.67, "zx": -0.15, "zz": -0.553, "mean": 0.115}}, "r²SCAN with spin–orbit coupling": {"equal_mean_free_paths": {"xx": -3.02, "xz": -0.552, "yy": 4.34, "zx": -0.595, "zz": -0.716, "mean": 0.2}, "equal_relaxation_times": {"xx": -1.16, "xz": -0.117, "yy": 6.33, "zx": -0.174, "zz": -0.5, "mean": 1.56}}}, "its_mean_for_equal_paths": {"sign": "The methods disagree on its sign.", "range_across_methods_1e-10_m3_C": 1.23, "as_percent_of_their_mean_size": 300.0, "equal_times_give_the_opposite_sign_in": ["PBEsol"]}, "from_that_mean": {"LAK": {"sign": "as of holes", "Hall_density_1e22_per_cm3": 6.76, "Hall_density_per_atom": 1.13, "Hall_mobility_for_each_nm_of_path_cm2_V_s": 0.484}, "HSE06": {"sign": "as of holes", "Hall_density_1e22_per_cm3": 13.0, "Hall_density_per_atom": 2.18, "Hall_mobility_for_each_nm_of_path_cm2_V_s": 0.224}}, "by_band_in_r²SCAN_for_equal_paths": {"about": "The bands near the Fermi level, upwards in energy, but for those with next to no part. Two that a screw axis sticks together on a face of the zone count as one.", "bands": [{"percent_of_the_conductivity": 4.4, "part_of_the_mean_Hall_coefficient_1e-10_m3_C": 2.44}, {"percent_of_the_conductivity": 82.6, "part_of_the_mean_Hall_coefficient_1e-10_m3_C": 0.038}, {"percent_of_the_conductivity": 12.9, "part_of_the_mean_Hall_coefficient_1e-10_m3_C": -2.3}]}, "magnetoresistance": {"about": "The rise of the resistivity in a field, in % and to no finer than 0.001, for equal paths. It depends only on the field times the path. A mean is over fields and currents along x, y and z. These values have no lab check.", "transverse_mean": {"r²SCAN": {"100 T nm": 1.5, "1000 T nm": 40.0}, "PBEsol": {"100 T nm": 1.4, "1000 T nm": 37.0}, "LAK": {"100 T nm": 1.6, "1000 T nm": 43.0}, "HSE06": {"100 T nm": 1.6, "1000 T nm": 39.0}, "r²SCAN with spin–orbit coupling": {"100 T nm": 1.6, "1000 T nm": 39.0}}, "longitudinal_mean": {"r²SCAN": {"100 T nm": 0.63, "1000 T nm": 16.0}, "PBEsol": {"100 T nm": 0.68, "1000 T nm": 15.0}, "LAK": {"100 T nm": 0.72, "1000 T nm": 17.0}, "HSE06": {"100 T nm": 0.67, "1000 T nm": 18.0}, "r²SCAN with spin–orbit coupling": {"100 T nm": 0.59, "1000 T nm": 14.0}}, "in_r²SCAN_at_100_T_nm": {"field along x": {"current along x": 0.66, "current along y": 0.45, "current along z": 1.7}, "field along y": {"current along x": 1.8, "current along y": 0.23, "current along z": 2.0}, "field along z": {"current along x": 2.3, "current along y": 0.58, "current along z": 1.0}}}, "Fermi_surface": {"r²SCAN": {"rho_lambda_1e-16_ohm_m2": {"xx": 22.4, "xz": -3.99, "yy": 10.9, "zx": -3.99, "zz": 36.1, "mean": 18.1}, "mean_speed_1e5_m_s": 3.55, "ballistic_conductance_1e15_S_m2": {"(001)": 0.278, "(100)": 0.354, "(010)": 0.57, "(110)": 0.512, "(101)": 0.343, "(011)": 0.517, "(111)": 0.466}}, "PBEsol": {"rho_lambda_1e-16_ohm_m2": {"xx": 20.0, "xz": -2.18, "yy": 10.5, "zx": -2.18, "zz": 30.9, "mean": 16.8}, "mean_speed_1e5_m_s": 3.27, "ballistic_conductance_1e15_S_m2": {"(001)": 0.31, "(100)": 0.384, "(010)": 0.6, "(110)": 0.541, "(101)": 0.369, "(011)": 0.546, "(111)": 0.494}}, "LAK": {"rho_lambda_1e-16_ohm_m2": {"xx": 24.8, "xz": -5.83, "yy": 11.2, "zx": -5.83, "zz": 39.8, "mean": 19.1}, "mean_speed_1e5_m_s": 3.64, "ballistic_conductance_1e15_S_m2": {"(001)": 0.26, "(100)": 0.333, "(010)": 0.551, "(110)": 0.492, "(101)": 0.326, "(011)": 0.499, "(111)": 0.448}}, "HSE06": {"rho_lambda_1e-16_ohm_m2": {"xx": 27.3, "xz": -7.63, "yy": 12.5, "zx": -7.63, "zz": 47.8, "mean": 21.4}, "mean_speed_1e5_m_s": 4.52, "ballistic_conductance_1e15_S_m2": {"(001)": 0.224, "(100)": 0.301, "(010)": 0.492, "(110)": 0.441, "(101)": 0.292, "(011)": 0.443, "(111)": 0.401}}, "r²SCAN with spin–orbit coupling": {"rho_lambda_1e-16_ohm_m2": {"xx": 22.5, "xz": -4.02, "yy": 11.0, "zx": -4.02, "zz": 36.3, "mean": 18.2}, "mean_speed_1e5_m_s": 3.54, "ballistic_conductance_1e15_S_m2": {"(001)": 0.276, "(100)": 0.351, "(010)": 0.564, "(110)": 0.509, "(101)": 0.34, "(011)": 0.512, "(111)": 0.463}}}, "at_0_K": {"Hall_coefficient_1e-10_m3_C": {"r²SCAN": {"equal_mean_free_paths": {"xx": -2.89, "xz": -0.852, "yy": 5.37, "zx": -0.737, "zz": -0.914, "mean": 0.523}, "equal_relaxation_times": {"xx": -1.26, "xz": -0.139, "yy": 7.68, "zx": -0.186, "zz": -0.593, "mean": 1.94}}}, "largest_change_of_a_component_with_finer_meshes_and_sheets_in_r²SCAN": {"equal_mean_free_paths": {"1e-10_m3_C": 0.009, "percent_of_the_largest_component": 0.2}, "equal_relaxation_times": {"1e-10_m3_C": 0.014, "percent_of_the_largest_component": 0.2}}}, "copper_calculated_likewise": {"Hall_coefficient_at_295_K_1e-10_m3_C": {"with_the_phonons'_scattering": {"r²SCAN": -0.399, "PBEsol": -0.389, "RPBE": -0.477}, "equal_mean_free_paths": {"r²SCAN": -0.357, "PBEsol": -0.358, "LAK": -0.35, "HSE06": -0.375}, "equal_relaxation_times": {"r²SCAN": -0.452, "PBEsol": -0.453, "LAK": -0.444, "HSE06": -0.472}}, "transverse_magnetoresistance_at_100_T_nm_percent": {"r²SCAN": 0.027, "PBEsol": 0.027, "LAK": 0.027, "HSE06": 0.028}}, "structure_in_r²SCAN": {"conventional_cell": {"lengths_A": [5.2459, 3.6299, 7.4717], "angles_deg": [90.0, 110.11, 90.0]}, "primitive_vectors_A": [[5.2459, 0.0, 0.0], [0.0, 3.6299, 0.0], [-2.5689, 0.0, 7.0162]], "fractional_sites": [["Zr", 0.2151, 0.25, 0.4244], ["Zr", 0.7849, 0.75, 0.5756], ["Zr", 0.7204, 0.25, 0.931], ["Zr", 0.2796, 0.75, 0.069], ["Ni", 0.1485, 0.25, 0.791], ["Ni", 0.8515, 0.75, 0.209], ["P", 0.6434, 0.25, 0.2888], ["P", 0.3566, 0.75, 0.7112]]}, "notes_on_the_results": {"doubts": ["In HSE06 the program warned of a possible lower state, with a gap or unpaired spins, though true metals can get that warning too. None was searched for.", "In r²SCAN its bands' parts of the mean Hall coefficient for equal paths nearly cancel, so unequal scattering could change even its sign.", "In r²SCAN its ρλ differs 3.4-fold between directions, so a polycrystal's Hall coefficient can lie far from this mean."]}, "run_times": ["r²SCAN relaxation of the crystal, with a search for lower electronic states, in our DFT code (8 atoms): 270 s on 32 vCPUs (Intel Xeon).", "r²SCAN Fermi sheets at 295 K, with their orbits in a magnetic field, in our DFT code (8 atoms): 107 s on 16 vCPUs (AMD EPYC 9R45).", "r²SCAN Fermi sheets at 0 K, with their orbits in a magnetic field, in our DFT code, 2 runs (8 atoms): 120 to 182 s each on 16 vCPUs (AMD EPYC 9755, Intel Xeon).", "PBEsol Fermi sheets at 295 K, with their orbits in a magnetic field, in our DFT code (8 atoms): 288 s on 16 vCPUs (AMD EPYC 9755).", "LAK Fermi sheets at 295 K, with their orbits in a magnetic field, in our DFT code (8 atoms): 110 s on 16 vCPUs (AMD EPYC).", "HSE06 Fermi sheets at 295 K, with their orbits in a magnetic field, in our DFT code (8 atoms): 155 s on 16 vCPUs (AMD EPYC).", "r²SCAN with spin–orbit coupling Fermi sheets at 295 K, with their orbits in a magnetic field, in our DFT code (8 atoms): 461 s on 16 vCPUs (AMD EPYC 9755).", "r²SCAN phonons and their Hall coefficient, in our DFT code (8 atoms): 1,604 s on 32 vCPUs (AMD EPYC)."]}